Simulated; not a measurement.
{"formula": "Cs2SrCl4", "space_group": "Pbam", "property": "Bader charges", "method": {"name": "r²SCAN+rVV10, with Bader's analysis of the density", "program": "our DFT code", "known_error": "In our tests on over 100 crystals, our DFT code's and VASP's mean charges of an element differed by 0.01 e in the median, and by about 0.3 e at most, in perchlorates, where our DFT code's match a calculation with all the electrons."}, "notes": ["A Bader charge is not an oxidation state: in a salt it's usually smaller, and in an alloy it also counts how the atoms share the space.", "Our own script averages the atoms' charges, and gives any maximum of the density on a bond between two like atoms of a non-metal or metalloid to those atoms.", "The remaining notes are on the crystal's structure and ground state.", "The gap of a halide in r²SCAN+rVV10 is typically 25 to 35% too narrow, by our tests."], "structure": {"cell": {"a": 8.53, "b": 13.259, "c": 4.567}, "sites": [["Cs", "4g", 0.07, 0.325, 0], ["Sr", "2b", 0, 0, 0.5], ["Cl", "4g", 0.2029, 0.0549, 0], ["Cl", "4h", 0.1395, 0.8058, 0.5]], "relaxed_in": "r²SCAN+rVV10", "starting_structure": "a calculated one from the Alexandria database"}, "values": {"mean_charges_e": {"Cs": 0.86, "Sr": 1.63, "Cl": -0.84}, "mean_basin_volumes_Å3": {"Cs": 37.7, "Sr": 19.3, "Cl": 37.4}}, "ground_state": {"method": "r²SCAN+rVV10", "program": "our DFT code", "energy_above_hull_meV_per_atom": 33, "magnetic_order": "none"}, "notes_on_the_results": {"notes": ["The basins leave out 5% of the cell, where the density is under 0.001 electrons per bohr³."]}, "run_times": {"this_property": ["Our DFT code, r²SCAN+rVV10 single point with Bader charges (14 atoms, 72 k-points): 43 s on 4 vCPUs (Intel Xeon)."]}}